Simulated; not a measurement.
{"formula": "CuZn2InS4", "space_group": "I-42m", "property": "relaxed structure and formation energy", "method": {"name": "r²SCAN", "program": "dft", "known_error": "On compounds other than oxides and halides in our tests, it missed measured formation enthalpies by 0.06 eV per atom and volumes by 1.6% on average. Its competing phases and elements may have used any of our builds. Put on one zero, their energies agreed within 0.13 meV per atom in nine of ten, but about one magnetic run in fifty ended in another state."}, "notes": ["A learned potential took the relaxation's first steps, and DFT finished it. No distortion of lower symmetry was looked for, except any that an order of spins or orbitals brings, so the crystal may be unstable against one.", "The hull is built from a list of measured and predicted phases of these elements, in the same method. Most of those were relaxed by a learned potential and then loosely by DFT, which in a few left the potential's cell as it was.", "In our tests the cohesive energies of 22 transition metals missed by 0.4 eV per atom on average, and a compound carries its elements' errors in proportion.", "Our list of phases has no other structure of this formula, so none was compared.", "The relaxed crystal is itself among the listed phases, one from the Materials Project.", "r²SCAN puts Cu's and Ag's filled d levels too high, so such a compound's gap is typically 0.6 to 1.1 eV too narrow, and can close."], "structure": {"cell": {"a": 5.454, "c": 10.958}, "sites": [["Cu", "2a", 0, 0, 0], ["Zn", "4d", 0, 0.5, 0.25], ["In", "2b", 0, 0, 0.5], ["S", "8i", 0.2362, 0.2362, 0.1286]], "relaxed_in": "r²SCAN", "before_relaxation": {"source": "a calculated one from the Materials Project", "space_group": "I-42m", "cell": {"a": 5.509, "c": 11.027}, "sites": [["Cu", "2a", 0, 0, 0], ["Zn", "4d", 0, 0.5, 0.25], ["In", "2b", 0, 0, 0.5], ["S", "8i", 0.2358, 0.2358, 0.1286]]}}, "values": {"formation_energy_eV_per_atom": -0.806, "energy_above_hull_meV_per_atom": 5, "cohesive_energy_eV_per_atom": 3.44, "band_gap_eV": 1.19, "gap_is_direct": true, "least_direct_gap_eV": 1.19, "density_g_per_cm3": 4.46, "volume_Å3_per_atom": 20.37, "magnetic_order": "none", "dimensions_of_bonding": 3, "is_polar": false, "nearest_neighbours_Å": {"Cu–S": 2.3, "Zn–S": 2.34, "In–S": 2.48}, "neighbours": {"Cu": "4 S at 2.30 Å [CuS₄ tetrahedron, angles 105 to 112°]", "Zn": "4 S at 2.34 Å [ZnS₄ tetrahedron]", "In": "4 S at 2.48 Å [InS₄ tetrahedron]", "S": "1 Cu at 2.30 Å, 2 Zn at 2.34 Å and 1 In at 2.48 Å"}, "shortest_distances_of_other_pairs_Å": {"Cu–In": 3.86, "Zn–Zn": 3.86, "Cu–Zn": 3.87, "Zn–In": 3.87}, "lowest_mixture_of_other_formulas": [{"formula": "ZnS", "space_group": "F-43m", "share_of_atoms": 0.5, "formation_energy_eV_per_atom": -0.982, "structure_is_from": "the Materials Project"}, {"formula": "CuInS2", "space_group": "I-42d", "share_of_atoms": 0.5, "formation_energy_eV_per_atom": -0.64, "structure_is_from": "the Materials Project"}], "energy_above_that_mixture_meV_per_atom": 5}, "notes_on_the_results": {"notes": ["Through its 4 S, Cu shares corners with 8 Zn and 4 In. Through its 4 S, Zn shares corners with 4 Cu, 4 Zn (Zn–S–Zn 111°) and 4 In. Through its 4 S, In shares corners with 4 Cu and 8 Zn.", "The formation energy is relative to fcc Cu, hcp Zn, tetragonal In and orthorhombic S₈.", "No moments survive from a start with parallel spins.", "The band gap is direct, at Γ."]}, "run_times": {"relaxation_and_ground_state": ["The learned potential PET-MAD, first guess at the structure, which DFT may not use (8 atoms): 12 s on 4 vCPUs (AMD EPYC).", "r²SCAN single point, 2 runs (8 atoms): 7 s (75 k-points, spin-polarised) and 9 s (245 k-points) on 4 vCPUs (Intel Xeon 6975P-C).", "r²SCAN relaxation (8 atoms, 75 k-points, 4 steps): 10 s on 4 vCPUs (Intel Xeon 6975P-C).", "r²SCAN single point with band energies, 2 runs (8 atoms, 75 k-points): 11 s (bands at 61 k-points) and 15 s (bands at 3 k-points) on 4 vCPUs (AMD EPYC).", "Together these used 4.3 vCPU-minutes."]}}